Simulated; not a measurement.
{"formula": "K3RuH7", "space_group": "Fmm2", "property": "spin–orbit splittings at the band edges", "method": {"name": "r²SCAN with spin–orbit coupling", "program": "dft", "known_error": "In our tests on 11 semiconductors with no atom heavier than tellurium, r²SCAN's split-off energies were typically 5% under the measured ones (in Carrier and Wei, arXiv:cond-mat/0403409), while its gaps are usually too narrow, and its spin splittings have had only one test against measurement (Sakano et al., arXiv:1205.3005)."}, "notes": ["The bands, and so the gap, were made self-consistent with spin–orbit coupling, with no atom moved.", "Coordinates of k are in the reciprocal axes of the conventional cell.", "The remaining notes are on the crystal's structure and ground state.", "The gap in r²SCAN is typically 20 to 30% too narrow, by our tests."], "values": {"r²SCAN_gap_without_the_coupling_eV": 3.04, "r²SCAN_gap_with_the_coupling_eV": 3.01, "valence_top_at": "zone-boundary point k = (0, 1, 0)", "conduction_bottom_at": "zone-boundary point k = (0, 1, 0)", "valence_spin_splitting_meV": 0, "valence_spin_splitting_coefficient_α_eV_Å": "under 0.05", "conduction_spin_splitting_meV": 0, "conduction_spin_splitting_coefficient_α_eV_Å": "under 0.05"}, "structure": {"cell": {"a": 8.333, "b": 8.812, "c": 8.164}, "sites": [["K", "4a", 0, 0, 0], ["K", "8b", 0.25, 0.25, 0.2373], ["Ru", "4a", 0, 0, 0.4822], ["H", "4a", 0, 0, 0.6872], ["H", "8c", 0, 0.1955, 0.4827], ["H", "8d", 0.1111, 0, 0.3171], ["H", "8d", 0.1918, 0, 0.5375]], "relaxed_in": "r²SCAN", "starting_structure": "a calculated one from the Alexandria database"}, "ground_state": {"method": "r²SCAN", "program": "dft", "energy_above_hull_meV_per_atom": 7, "magnetic_order": "none"}, "notes_on_the_results": {"notes": ["Without the coupling, neither edge is a threefold level that lies clear of the other bands, so no split-off energy is given.", "Spins at the valence edge: the band's two branches lie within 1 meV of each other. Near the zone-boundary point k = (0, 1, 0) they have no splitting that is linear in k, or one with a coefficient under 0.05 eV Å.", "Spins at the conduction edge: the band's two branches lie within 1 meV of each other. Near the zone-boundary point k = (0, 1, 0) they have no splitting that is linear in k, or one with a coefficient under 0.05 eV Å.", "The remaining notes are on the crystal's structure and ground state.", "The crystal lies 7 meV per atom above another structure of this formula, one built by analogy with a form of Na₃RuH₇, in space group P4_2/mnm."]}, "run_times": {"this_property": ["r²SCAN+SOC single point with band energies (11 atoms, 4×4×4 k-mesh, with a search for the band edges over many further k-points): 13 s on 16 vCPUs (AMD EPYC)."]}}